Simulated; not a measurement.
{"series": "AlN with n La on cation sites, in a cell of 48 formula units, as a film at +2% strain", "what_changes": "the number n", "about": "These values are gathered from the members' own records, and the series may have further members that aren't given here. A pair of members is compared in the methods that have both. The methods disagree on it if two put it in opposite orders, each by more than any stated margin, and it's otherwise too close to tell if one is within that margin. Signs are counted likewise. A percentage is null where the mean size is within the margin. Agreement between methods doesn't show that they're right.", "quantities": [{"quantity": "the wurtzite phase's gap, in eV", "methods_and_checks": ["DFT, from structures that the learned potential PET-MAD proposed. Each semilocal functional has its own relaxations, and any other method is a single point on those of r²SCAN+rVV10. A film is a bulk cell, strained from its own composition's stress-free wurtzite phase. The gap counts a defect's level. The nearest checks against measurements follow. The HSE06 gap, against AlScN, AlBN, AlYN and ZnMgO films: 12% off on 13 values (mark 10%); the changes are 39% off; 7 of 8 go the right way. This missed our marks."], "members": [{"member": "n = 0 (Al48N48)", "r²SCAN+rVV10": 4.47, "r²SCAN": 4.48, "PBEsol": 3.7, "LDA": 4.0, "HSE06": 5.2, "G₀W₀@r²SCAN": 5.96}, {"member": "n = 4 (Al44La4N48)", "r²SCAN+rVV10": 3.34, "r²SCAN": 3.36, "PBEsol": 2.73, "LDA": 2.88, "HSE06": 4.16}, {"member": "n = 8 (Al40La8N48)", "r²SCAN+rVV10": 2.78, "r²SCAN": 2.81, "PBEsol": 2.24, "LDA": 2.34, "HSE06": 3.58}, {"member": "n = 16 (Al32La16N48)", "r²SCAN+rVV10": 2.08, "r²SCAN": 2.11, "PBEsol": 1.66, "LDA": 1.69, "HSE06": 2.84}], "agreement": {"margin": 0.03, "all methods": {"on_each_member's_sign": {"agree": 4, "disagree": 0}, "on_each_pair's_order": {"agree": 6, "disagree": 0}}, "r²SCAN against r²SCAN+rVV10": {"on_each_member's_sign": {"agree": 4, "disagree": 0}, "on_each_pair's_order": {"agree": 6, "disagree": 0}, "mean_difference": 0.0225, "mean_absolute_difference_as_percent_of_the_mean_size": 0.7, "mean_absolute_difference_in_changes_between_members_as_percent_of_their_mean_size": 0.9}, "PBEsol against r²SCAN+rVV10": {"on_each_member's_sign": {"agree": 4, "disagree": 0}, "on_each_pair's_order": {"agree": 6, "disagree": 0}, "mean_difference": -0.585, "mean_absolute_difference_as_percent_of_the_mean_size": 18.5, "mean_absolute_difference_in_changes_between_members_as_percent_of_their_mean_size": 14.5}, "LDA against r²SCAN+rVV10": {"on_each_member's_sign": {"agree": 4, "disagree": 0}, "on_each_pair's_order": {"agree": 6, "disagree": 0}, "mean_difference": -0.44, "mean_absolute_difference_as_percent_of_the_mean_size": 13.9, "mean_absolute_difference_in_changes_between_members_as_percent_of_their_mean_size": 3.4}, "HSE06 against r²SCAN+rVV10": {"on_each_member's_sign": {"agree": 4, "disagree": 0}, "on_each_pair's_order": {"agree": 6, "disagree": 0}, "mean_difference": 0.778, "mean_absolute_difference_as_percent_of_the_mean_size": 24.5, "mean_absolute_difference_in_changes_between_members_as_percent_of_their_mean_size": 4.0}}}, {"quantity": "the barrier to uniform reversal by the layered hexagonal structure, in meV per formula unit", "methods_and_checks": ["DFT, from structures that the learned potential PET-MAD proposed. Each semilocal functional has its own relaxations, and any other method is a single point on those of r²SCAN+rVV10. A film is a bulk cell, strained from its own composition's stress-free wurtzite phase. A barrier is its top over the starting state, so it leaves out the larger climb from any lower structure on the way. Barriers have no measured values. The nearest checks against measurements follow, for r²SCAN+rVV10. The steepest slope of a uniform reversal's energy against its polarisation, in stress-free cells, against alloy films' coercive fields: 4.0 times as large on 9 values (mark 50%). This missed our marks. In clamped AlScN it's 6 times. Films switch by nuclei and moving walls. That slope's relative changes, against those of coercive fields: the changes are 39% off; 12 of 14 go the right way. This met our marks."], "members": [{"member": "n = 0 (Al48N48)", "r²SCAN+rVV10": 282.4, "r²SCAN": 290.3, "PBEsol": 250.1, "LDA": 252.0, "HSE06": 280.7, "RPA@r²SCAN": 287.3}, {"member": "n = 4 (Al44La4N48)", "r²SCAN+rVV10": 323.2, "r²SCAN": 326.9, "PBEsol": 283.5, "LDA": 290.5, "HSE06": 318.2}, {"member": "n = 8 (Al40La8N48)", "r²SCAN+rVV10": 350.7, "r²SCAN": 348.2, "PBEsol": 315.6, "LDA": 327.1, "HSE06": 343.9}, {"member": "n = 16 (Al32La16N48)", "note": "No value, as the reversed state had 1 of its 24 columns turn back."}], "agreement": {"margin": 2.0, "all methods": {"on_each_member's_sign": {"agree": 3, "disagree": 0}, "on_each_pair's_order": {"agree": 3, "disagree": 0}}, "r²SCAN against r²SCAN+rVV10": {"on_each_member's_sign": {"agree": 3, "disagree": 0}, "on_each_pair's_order": {"agree": 3, "disagree": 0}, "mean_difference": 3.03, "mean_absolute_difference_as_percent_of_the_mean_size": 1.5, "mean_absolute_difference_in_changes_between_members_as_percent_of_their_mean_size": 15.2}, "PBEsol against r²SCAN+rVV10": {"on_each_member's_sign": {"agree": 3, "disagree": 0}, "on_each_pair's_order": {"agree": 3, "disagree": 0}, "mean_difference": -35.7, "mean_absolute_difference_as_percent_of_the_mean_size": 11.2, "mean_absolute_difference_in_changes_between_members_as_percent_of_their_mean_size": 10.8}, "LDA against r²SCAN+rVV10": {"on_each_member's_sign": {"agree": 3, "disagree": 0}, "on_each_pair's_order": {"agree": 3, "disagree": 0}, "mean_difference": -28.9, "mean_absolute_difference_as_percent_of_the_mean_size": 9.1, "mean_absolute_difference_in_changes_between_members_as_percent_of_their_mean_size": 13.3}, "HSE06 against r²SCAN+rVV10": {"on_each_member's_sign": {"agree": 3, "disagree": 0}, "on_each_pair's_order": {"agree": 3, "disagree": 0}, "mean_difference": -4.5, "mean_absolute_difference_as_percent_of_the_mean_size": 1.4, "mean_absolute_difference_in_changes_between_members_as_percent_of_their_mean_size": 7.5}}}, {"quantity": "the barrier on the lowest free path found, in meV per formula unit", "methods_and_checks": ["DFT, from structures that the learned potential PET-MAD proposed. Each semilocal functional has its own relaxations, and any other method is a single point on those of r²SCAN+rVV10. A film is a bulk cell, strained from its own composition's stress-free wurtzite phase. A barrier is its top over the starting state, so it leaves out the larger climb from any lower structure on the way. On a free path the rows of atoms needn't reverse in step, so its barrier depends on the cell's size. The main method is r²SCAN+rVV10. The other methods have only the saddle that is highest in the main one. Barriers have no measured values. The nearest checks against measurements follow, for r²SCAN+rVV10. The steepest slope of a uniform reversal's energy against its polarisation, in stress-free cells, against alloy films' coercive fields: 4.0 times as large on 9 values (mark 50%). This missed our marks. In clamped AlScN it's 6 times. Films switch by nuclei and moving walls. That slope's relative changes, against those of coercive fields: the changes are 39% off; 12 of 14 go the right way. This met our marks."], "members": [{"member": "n = 0 (Al48N48)", "r²SCAN+rVV10": 86.8, "r²SCAN": 83.9, "PBEsol": 84.0, "LDA": 87.0, "HSE06": 84.4}, {"member": "n = 4 (Al44La4N48)", "r²SCAN+rVV10": 58.8, "r²SCAN": 55.1, "PBEsol": 58.4, "LDA": 60.8, "HSE06": 55.5}, {"member": "n = 8 (Al40La8N48)", "r²SCAN+rVV10": 34.8, "r²SCAN": 32.8, "PBEsol": 34.3, "LDA": 36.4, "HSE06": 32.7}, {"member": "n = 16 (Al32La16N48)", "note": "No value, for a reason that its own record gives."}], "agreement": {"margin": 2.0, "all methods": {"on_each_member's_sign": {"agree": 3, "disagree": 0}, "on_each_pair's_order": {"agree": 3, "disagree": 0}}, "r²SCAN against r²SCAN+rVV10": {"on_each_member's_sign": {"agree": 3, "disagree": 0}, "on_each_pair's_order": {"agree": 3, "disagree": 0}, "mean_difference": -2.87, "mean_absolute_difference_as_percent_of_the_mean_size": 4.8, "mean_absolute_difference_in_changes_between_members_as_percent_of_their_mean_size": 3.3}, "PBEsol against r²SCAN+rVV10": {"on_each_member's_sign": {"agree": 3, "disagree": 0}, "on_each_pair's_order": {"agree": 3, "disagree": 0}, "mean_difference": -1.23, "mean_absolute_difference_as_percent_of_the_mean_size": 2.1, "mean_absolute_difference_in_changes_between_members_as_percent_of_their_mean_size": 4.6}, "LDA against r²SCAN+rVV10": {"on_each_member's_sign": {"agree": 3, "disagree": 0}, "on_each_pair's_order": {"agree": 3, "disagree": 0}, "mean_difference": 1.27, "mean_absolute_difference_as_percent_of_the_mean_size": 2.1, "mean_absolute_difference_in_changes_between_members_as_percent_of_their_mean_size": 3.5}, "HSE06 against r²SCAN+rVV10": {"on_each_member's_sign": {"agree": 3, "disagree": 0}, "on_each_pair's_order": {"agree": 3, "disagree": 0}, "mean_difference": -2.6, "mean_absolute_difference_as_percent_of_the_mean_size": 4.3, "mean_absolute_difference_in_changes_between_members_as_percent_of_their_mean_size": 2.3}}}, {"quantity": "the polarisation that reverses by the layered hexagonal structure, in μC/cm²", "methods_and_checks": ["DFT, from structures that the learned potential PET-MAD proposed. Each semilocal functional has its own relaxations, and any other method is a single point on those of r²SCAN+rVV10. A film is a bulk cell, strained from its own composition's stress-free wurtzite phase. The nearest checks against measurements follow, for r²SCAN+rVV10. The polarisation, against the remanent one of AlScN, AlBN, AlYN, AlGdN, GaScN and ZnMgO films: 7% off on 15 values (mark 10%); the changes are 37% off; 6 of 6 go the right way. This met our marks."], "members": [{"member": "n = 0 (Al48N48)", "r²SCAN+rVV10": 125.6, "r²SCAN": 125.4, "PBEsol": 124.0, "LDA": 126.0}, {"member": "n = 4 (Al44La4N48)", "r²SCAN+rVV10": 117.9, "r²SCAN": 117.9, "PBEsol": 116.2, "LDA": 118.0}, {"member": "n = 8 (Al40La8N48)", "r²SCAN+rVV10": 113.9, "r²SCAN": 113.7, "PBEsol": 112.1, "LDA": 113.8}, {"member": "n = 16 (Al32La16N48)", "note": "No value, as the reversed state had 1 of its 24 columns turn back."}], "agreement": {"margin": 0.3, "all methods": {"on_each_member's_sign": {"agree": 3, "disagree": 0}, "on_each_pair's_order": {"agree": 3, "disagree": 0}}, "r²SCAN against r²SCAN+rVV10": {"on_each_member's_sign": {"agree": 3, "disagree": 0}, "on_each_pair's_order": {"agree": 3, "disagree": 0}, "mean_difference": -0.133, "mean_absolute_difference_as_percent_of_the_mean_size": 0.1, "mean_absolute_difference_in_changes_between_members_as_percent_of_their_mean_size": 1.7}, "PBEsol against r²SCAN+rVV10": {"on_each_member's_sign": {"agree": 3, "disagree": 0}, "on_each_pair's_order": {"agree": 3, "disagree": 0}, "mean_difference": -1.7, "mean_absolute_difference_as_percent_of_the_mean_size": 1.4, "mean_absolute_difference_in_changes_between_members_as_percent_of_their_mean_size": 1.7}, "LDA against r²SCAN+rVV10": {"on_each_member's_sign": {"agree": 3, "disagree": 0}, "on_each_pair's_order": {"agree": 3, "disagree": 0}, "mean_difference": 0.133, "mean_absolute_difference_as_percent_of_the_mean_size": 0.2, "mean_absolute_difference_in_changes_between_members_as_percent_of_their_mean_size": 4.3}}}]}